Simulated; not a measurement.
{"formula": "Sr2ZnGa2", "space_group": "C2/m", "property": "Bader charges", "method": {"name": "r²SCAN, with Bader's analysis of the density", "program": "our DFT code", "known_error": "In our tests on over 100 crystals, our DFT code's and VASP's mean charges of an element differed by 0.01 e in the median, and by about 0.3 e at most, in perchlorates, where our DFT code's match a calculation with all the electrons."}, "notes": ["Sites are numbered by element in the order of the structure's list, and are given only where an element's atoms differ by 0.05 e or more.", "A Bader charge is not an oxidation state: in a salt it's usually smaller, and in an alloy it also counts how the atoms share the space.", "Our own script averages the atoms' charges, and gives any maximum of the density on a bond between two like atoms of a non-metal or metalloid to those atoms.", "Electrons between the atoms, as in an electride, count as an atom's unless the density has a maximum there."], "values": {"mean_charges_e": {"Sr": 1.29, "Zn": -0.5, "Ga": -1.04}, "charges_of_unlike_sites_e": {"Ga1": -0.77, "Ga2": -1.31}, "mean_basin_volumes_Å3": {"Sr": 21.6, "Zn": 23.8, "Ga": 32.2}}, "structure": {"cell": {"a": 10.971, "b": 4.766, "c": 11.344, "beta": 117.68}, "sites": [["Sr", "4i", 0.0884, 0, 0.3868], ["Sr", "4i", 0.3126, 0, 0.8359], ["Zn", "4i", 0.3758, 0, 0.1492], ["Ga", "4i", 0.0813, 0, 0.9435], ["Ga", "4i", 0.391, 0, 0.3904]], "relaxed_in": "r²SCAN", "starting_structure": "a calculated one from the Alexandria database"}, "ground_state": {"method": "r²SCAN", "program": "our DFT code", "energy_above_hull_meV_per_atom": 31, "magnetic_order": "none"}, "run_times": {"this_property": ["Our DFT code, r²SCAN single point with Bader charges (10 atoms, 450 k-points): 19 s on 16 vCPUs (AMD EPYC)."]}}